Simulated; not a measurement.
{"formula": "Ba2NiF6", "space_group": "I4/mmm", "property": "phonon spectrum", "method": {"name": "harmonic phonons by finite displacements in r²SCAN+U", "program": "Our DFT code for the forces and phonopy 4.13 for the interpolation, with our own scripts for the force constants and sums", "known_error": "In our tests of r²SCAN, 11 of 136 crystals with a measured structure had an imaginary mode, and in 7 crystals whose lowest mode was at 20i to 73i cm⁻¹, VASP's lay within 9 cm⁻¹ of it."}, "notes": ["The force constants are from frozen waves at 8 distinct wavevectors, on a superlattice that is at least 11 Å across.", "Its magnetic state has less symmetry than its space group, as has any distortion that comes with it, which can split modes, and where it makes two kinds of one named point, the softer is listed.", "The LO–TO splitting is from Born charges and ε∞ found by perturbation theory in our DFT code with PBEsol+U, on the crystal as relaxed in PBEsol+U, with a U of 6.2 eV on Ni, so the longitudinal modes and the highest frequency are less sure than the rest.", "The optical frequencies at Γ are without the shift of the longitudinal modes.", "The zone's boundary is listed only where a wave doubles the cell.", "The dispersion's lines are in the reciprocal axes of the conventional cell, and run from Γ up to the wave that doubles the primitive cell. A point with * is interpolated, which is least sure for the lowest branches, and can make a real mode imaginary. At ζ = 0 the longitudinal modes have their shift for that direction. The moments make some equivalent directions unlike. Each line is only one of those, and its indices don't say which.", "A negative frequency is an imaginary one.", "Wavevectors q are in the reciprocal axes of the conventional cell.", "The remaining notes are on the crystal's structure and ground state.", "A real form can lie above another if it is made at high pressure or temperature. DFT can also misrank two forms, as r²SCAN puts rutile above anatase, and hcp Co above bcc.", "In our tests on five chlorides and bromides, the gap in r²SCAN with a U was up to 1.5 eV too narrow. We have tested no fluoride, whose gap may be several eV too narrow.", "r²SCAN+U can choose the wrong magnetic order, or give one to a crystal that really has none."], "caution": "Some of these results are doubtful; see the notes after them.", "structure": {"cell": {"a": 4.075, "c": 16.151}, "sites": [["Ba", "4e", 0, 0, 0.3499], ["Ni", "2a", 0, 0, 0], ["F", "4c", 0, 0.5, 0], ["F", "4d", 0, 0.5, 0.25], ["F", "4e", 0, 0, 0.1201]], "relaxed_in": "r²SCAN+U (U = 2.4 eV on Ni)", "starting_structure": "a calculated one from the Materials Project"}, "values": {"has_imaginary_modes": true, "most_imaginary_frequency_cm-1": -64, "most_imaginary_at": "q = (1/2, 1/2, 0)", "highest_frequency_cm-1": 520, "optical_frequencies_at_gamma_cm-1": [78, 78, 80, 80, 83, 150, 166, 166, 168, 168, 170, 210, 210, 233, 233, 236, 249, 291, 291, 323, 414, 414, 433, 490], "highest_longitudinal_frequency_at_gamma_cm-1": 518, "frequencies_at_zone_boundary_cm-1": {"q = (1/2, 1/2, 0)": [-64, 22, 52, 81, 83, 92, 93, 134, 134, 168, 175, 181, 198, 198, 223, 230, 233, 250, 254, 280, 280, 315, 323, 354, 378, 476, 505], "q = (0, 0, 1)": [41, 41, 61, 61, 73, 84, 84, 87, 164, 164, 165, 167, 167, 168, 220, 220, 226, 226, 236, 271, 291, 291, 385, 414, 414, 434, 520], "q = (1/2, 0, 1/2)": [42, 64, 65, 73, 85, 108, 113, 138, 148, 149, 161, 174, 179, 213, 216, 227, 254, 256, 259, 260, 272, 313, 338, 372, 412, 477, 478]}, "dispersion_cm-1": {"(ζ, 0, 0)": {"ζ = 0": [0, 0, 0, 78, 80, 80, 83, 99, 150, 166, 168, 168, 170, 171, 210, 232, 233, 236, 249, 291, 291, 310, 323, 414, 433, 459, 490], "ζ = 1/2*": [41, 64, 65, 76, 82, 108, 113, 139, 148, 149, 161, 174, 179, 213, 215, 230, 250, 259, 261, 261, 271, 314, 337, 372, 412, 477, 478], "ζ = 1": [41, 41, 61, 61, 73, 84, 84, 87, 164, 164, 165, 167, 167, 168, 220, 220, 226, 226, 236, 271, 291, 291, 385, 414, 414, 434, 520]}, "(ζ, ζ, 0)": {"ζ = 0": [0, 0, 0, 78, 80, 80, 83, 99, 150, 166, 168, 168, 170, 171, 210, 232, 233, 236, 249, 291, 291, 310, 323, 414, 433, 459, 490], "ζ = 1/4*": [50, 69, 72, 87, 89, 100, 101, 111, 129, 147, 166, 166, 196, 207, 216, 235, 237, 252, 255, 259, 273, 311, 330, 388, 395, 478, 496], "ζ = 1/2": [-64, 22, 52, 81, 83, 92, 93, 134, 134, 168, 175, 181, 198, 198, 223, 230, 233, 250, 254, 280, 280, 315, 323, 354, 378, 476, 505]}, "(0, 0, ζ)": {"ζ = 0": [0, 0, 0, 78, 78, 80, 80, 132, 150, 166, 166, 168, 168, 170, 210, 210, 233, 233, 236, 271, 291, 291, 383, 414, 414, 433, 518], "ζ = 1/2*": [25, 25, 41, 70, 70, 83, 83, 113, 160, 165, 165, 167, 168, 169, 214, 214, 230, 231, 236, 271, 291, 291, 384, 414, 414, 434, 519], "ζ = 1": [41, 41, 61, 61, 73, 84, 84, 87, 164, 164, 165, 167, 167, 168, 220, 220, 226, 226, 236, 271, 291, 291, 385, 414, 414, 434, 520]}}, "density_of_states": {"bin_width_cm-1": 40, "percent_of_modes": [2, 12, 13, 11, 11, 14, 14, 5, 4, 5, 2, 3, 4], "percent_imaginary": 0.3}, "mean_frequency_cm-1": null, "zero_point_energy_meV_per_atom": null, "vibrational_entropy_J_per_K_mol_atoms": null, "isochoric_heat_capacity_J_per_K_mol_atoms": null}, "ground_state": {"method": "r²SCAN+U", "program": "our DFT code", "energy_above_hull_meV_per_atom": 6, "magnetic_order": "antiferromagnetic"}, "notes_on_the_results": {"notes": ["There are imaginary modes at 2 of the 8 wavevectors that were calculated. The lowest calculated mode is 64i cm⁻¹ at q = (1/2, 1/2, 0). It has 100% of its kinetic energy on F, and moves the atoms mostly perpendicular to c. F moves furthest. So the crystal would distort at 0 K, unless zero-point motion prevents it. Heat can make such a structure stable, which harmonic phonons can't show.", "The sums over the modes don't count as values, since they need every mode to be real. With every imaginary mode, which is 0.3% of all, taken as a real one of the same size, the sums over the zone give a mean frequency of 215 cm⁻¹, a zero-point energy of 39.9 meV per atom, and at 298 K an entropy of 30.1 and a heat capacity of 22.4 J/(K·mol of atoms).", "The forces are those of its calculated antiferromagnetic order at 0 K.", "The remaining notes are on the crystal's structure and ground state.", "The crystal lies 6 meV per atom above another structure of this formula, one from our own calculations in space group P-3m1."]}, "run_times": {"this_property": ["Our DFT code, r²SCAN+U single point (18 atoms, 48 k-points, spin-polarised): 25 s on 4 vCPUs (AMD EPYC).", "Our DFT code, r²SCAN+U single point, 61 runs (spin-polarised): from 9 s (18 atoms, 48 k-points) to 45 s (36 atoms, 24 k-points) on 16 vCPUs, summing to 23 min.", "Our DFT code, PBEsol+U single point, 2 runs (18 atoms, spin-polarised): 19 s (36 k-points) and 30 s (160 k-points) on 4 vCPUs (AMD EPYC).", "Our DFT code, PBEsol+U relaxation (18 atoms, 36 k-points, spin-polarised, 6 steps): 8 s on 16 vCPUs (AMD EPYC).", "Our DFT code, PBEsol+U single point with band energies, 3 runs (18 atoms, 160 k-points, spin-polarised): from 12 s (bands at 7 k-points) to 18 s (bands at 64 k-points) on 16 vCPUs (AMD EPYC), summing to 43 s.", "Our DFT code, PBEsol+U DFPT permittivity and Born charges with their ground state (18 atoms, 36 k-points, spin-polarised): 98 s on 16 vCPUs (AMD EPYC).", "phonopy, phonon spectrum and thermal properties from given force constants (9 atoms): 2 s on 4 vCPUs (Intel Xeon).", "phonopy, phonon density of states from given force constants (9 atoms): 2 s on 4 vCPUs (Intel Xeon).", "phonopy, phonon dispersion from given force constants (9 atoms): 1 s on 4 vCPUs (Intel Xeon).", "Together these used 6.8 vCPU-hours."]}}